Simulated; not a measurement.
{"formula": "ThOs2", "space_group": "Fd-3m", "property": "optical response and colour of a metal", "method": {"name": "r²SCAN", "program": "dft", "known_error": "In our tests on 21 metals, its reflectance near 633 nm missed the measured one by 4 percentage points in the median, but by 19 to 28 in copper, TiN and AuAl₂, and in an earlier test by 38 in VN."}, "notes": ["The spectrum is that of independent particles, without local fields or spin–orbit coupling. The free electrons' damping isn't calculated, but taken as 0.1 eV. The transitions between bands are smeared by 0.1 eV, and their lifetimes, which would smooth peaks and dips, are left out.", "A reflectance is a flat surface's at normal incidence, and the colour is that of its mirror reflection in daylight. They and ε are means over polarisations. The film is free-standing and has that mean ε, and the sunlight is AM1.5G. The sphere is far smaller than the wavelength, and a value for a range is a mean over photon energy. The dip is the lowest clear local minimum from 390 to 750 nm, and its place is only rough.", "The lowest plasmon is taken as the first energy at which ε₁ rises through zero with an ε₂ under 2, or under 5 if that zero is sharp. The strongest peak of energy loss can lie far higher. Over 8 eV ε₁ often grazes zero, so the plasmon can be many eV wide, and another zero could have counted. Its energy hasn't been tested against measurement.", "The remaining notes are on the crystal's structure and ground state.", "A real form can lie above another if it is made at high pressure or temperature. DFT can also misrank two forms, as r²SCAN puts rutile above anatase, and hcp Co above bcc."], "caution": "The crystal's structure or ground state is in some doubt; see the notes after the results.", "structure": {"origin_choice": 2, "cell": {"a": 7.693}, "sites": [["Th", "8a", 0.125, 0.125, 0.125], ["Os", "16d", 0.5, 0.5, 0.5]], "relaxed_in": "r²SCAN", "starting_structure": "a measured one from the Crystallography Open Database"}, "values": {"unscreened_plasma_energy_of_free_electrons_eV": 2.81, "lowest_plasmon_eV": 9.73, "interband_onset_eV": null, "reflectance_percent": {"450 nm": 60, "550 nm": 54, "633 nm": 60, "650 nm": 63}, "permittivity_at_633_nm": {"ε1": -6.2, "ε2": 20}, "dip_in_reflectance": {"wavelength_nm": 510, "reflectance_percent": 50}, "interband_ε2": {"0.5 eV": 124, "0.75 eV": 92, "1 eV": 80, "1.25 eV": 63, "1.5 eV": 52, "2 eV": 20, "3 eV": 20, "5 eV": 13}, "plasmonic_quality_−ε1/ε2_at_633_nm": 0.3, "colour_CIELAB": {"L*": 79, "a*": 7, "b*": -3, "C*": 7}, "sunlight_absorbed_by_an_opaque_piece_percent": 34, "daylight_through_a_10_nm_film_percent": 22, "absorption_of_a_small_sphere_in_water_um2_per_um3": {"400 to 700 nm": 12, "700 to 1350 nm": 2.6}, "mean_interband_ε2_from_800_to_2500_nm": 80}, "ground_state": {"method": "r²SCAN", "program": "dft", "energy_above_hull_meV_per_atom": 9, "magnetic_order": "none"}, "notes_on_the_results": {"notes": ["The DFT code found the electrons' ground state again for the spectrum, with its own PAW datasets, at the structure that an earlier build had relaxed. The spectrum's ε₁ includes, at each photon energy, the part from the empty bands above those that are summed, and from the atoms' cores where their datasets allow that.", "The mean ε₁ first rises through zero at 0.25 eV, but with an ε₂ of 220 that is too damped to count as a plasmon. The lowest zero that is sharp, or has little loss, is the plasmon at 9.73 eV.", "Up to 8 eV, the mean ε₂ of the transitions between bands has a local peak of 29 at 2.7 eV. It is already over 1 at 0.3 eV, the lowest energy that is looked at, so no onset is given. A clear window, in which it stays under 1 just above the plasmon, is looked for only where the plasmon lies under 5 eV.", "Between 0.5 and 5 eV, a small sphere of it in water absorbs with its most prominent peak at 2.32 eV, where its cross-section for each volume is 12 μm² per μm³ and ε is 0.81 + 19i. By 5 eV that cross-section has risen further, to 41. The sphere's plasmon needs ε₁ near −3.5 and a small ε₂.", "The remaining notes are on the crystal's structure and ground state.", "The crystal lies 9 meV per atom above another structure of this formula, one built by analogy with a form of ThRe₂, in space group P6_3/mmc."]}, "run_times": {"this_property": ["r²SCAN single point with independent-particle optics (6 atoms, 8×8×8 k-mesh, 79 empty bands, k·p interpolation between the k-points): 29 s on 16 vCPUs (Intel Xeon)."]}}